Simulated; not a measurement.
{"formula": "K3NdSm2S6", "space_group": "C2/m", "property": "effective masses", "method": {"name": "r²SCAN+rVV10 without spin–orbit coupling or phonons, as the bare bands' conductivity masses, averaged over each edge's carriers at 300 K", "program": "Our DFT code and BoltzTraP2 26.3.1", "known_error": "We have no test with 4f electrons in the core, and in our tests against HSE06 with spin–orbit coupling, r²SCAN's mean masses were 8% off for the electrons of 12 semiconductors and 13% off for the holes of nine, which were mostly too light."}, "notes": ["A carrier's mass is the harmonic mean over directions.", "The distance to the next band is the least at one k-point, among the states within 0.1 eV of the edge.", "Real 4f levels, which are left out, can lie within the gap, and then take the place of a band edge.", "Spin–orbit coupling splits a degenerate valence top, and can make the holes' density-of-states mass lighter.", "Coordinates of k are in the reciprocal axes of the conventional cell.", "The remaining notes are on the crystal's structure and ground state.", "Nd and Sm are calculated as trivalent, with their 4f electrons held in the core, so those moments and levels are left out. Their PAW files are pslibrary's, regenerated with an added f projector that was set by agreement with VASP.", "Sm's empty 4f level may really lie below the conduction band, and narrow the gap.", "The gap in r²SCAN+rVV10 is usually too narrow, unless a real 4f level lies inside it."], "structure": {"cell": {"a": 7.154, "b": 12.39, "c": 7.662, "beta": 108.14}, "sites": [["K", "2a", 0, 0, 0], ["K", "4g", 0, 0.3338, 0], ["Nd", "2d", 0, 0.5, 0.5], ["Sm", "4h", 0, 0.1667, 0.5], ["S", "4i", 0.233, 0, 0.7092], ["S", "8j", 0.2382, 0.3316, 0.7093]], "relaxed_in": "r²SCAN+rVV10", "starting_structure": "a calculated one from the Alexandria database"}, "values": {"electron_mass_mₑ": 0.56, "electron_masses_by_direction_mₑ": {"along b": 0.5, "along a": 0.5, "normal to the ab plane": 0.72}, "electron_density_of_states_mass_mₑ": 1.4, "effective_density_of_conduction_states_at_300_K_per_cm3": 4e+19, "conduction_bottom_at": "zone-boundary point k = (0, 1, 0)", "distance_to_the_next_conduction_band_eV": 0.46, "hole_mass_mₑ": 0.94, "hole_masses_by_direction_mₑ": {"along b": 0.69, "along a": 0.69, "normal to the ab plane": 3.4}, "hole_density_of_states_mass_mₑ": 1.7, "effective_density_of_valence_states_at_300_K_per_cm3": 5.6e+19, "valence_top_at": "Γ", "distance_to_the_next_valence_band_eV": 0.0}, "ground_state": {"method": "r²SCAN+rVV10", "program": "our DFT code", "energy_above_hull_meV_per_atom": 1, "magnetic_order_without_4f_moments": "none"}, "notes_on_the_results": {"notes": ["Two bands meet at the valence top, to within 5 meV."]}, "run_times": {"this_property": ["Our DFT code, r²SCAN+rVV10 single point with band energies, 6 runs (12 atoms, 30 k-points): from 10 s (bands at 55 k-points) to 32 s (bands at 320 k-points) on 16 vCPUs (Intel Xeon), summing to 1.9 min.", "BoltzTraP2, band interpolation and Boltzmann transport (12 atoms, 6 bands, 713 irreducible k-points): 38 s on 4 vCPUs (AMD EPYC).", "Together these used 34 vCPU-minutes."]}}